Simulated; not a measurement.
{"formula": "K4BeP2", "space_group": "R-3m", "property": "spin–orbit splittings at the band edges", "method": {"name": "r²SCAN with spin–orbit coupling", "program": "dft", "known_error": "In our tests on 11 semiconductors with no atom heavier than tellurium, r²SCAN's split-off energies were typically 5% under the measured ones (in Carrier and Wei, arXiv:cond-mat/0403409), while its gaps are usually too narrow, and its spin splittings have had only one test against measurement (Sakano et al., arXiv:1205.3005)."}, "notes": ["The bands, and so the gap, were made self-consistent with spin–orbit coupling, with no atom moved.", "The crystal has an inversion, which with time reversal keeps every level twofold, so no band's spins are split.", "Coordinates of k are in the reciprocal axes of the conventional cell.", "The remaining notes are on the crystal's structure and ground state.", "The gap in r²SCAN+rVV10 is typically 20 to 30% too narrow, by our tests."], "structure": {"cell": {"a": 5.529, "c": 25.056}, "sites": [["K", "6c", 0, 0, 0.2085], ["K", "6c", 0, 0, 0.3761], ["Be", "3a", 0, 0, 0], ["P", "6c", 0, 0, 0.0791]], "relaxed_in": "r²SCAN+rVV10", "starting_structure": "a measured one from the Crystallography Open Database"}, "values": {"r²SCAN_gap_without_the_coupling_eV": 1.61, "r²SCAN_gap_with_the_coupling_eV": 1.61, "valence_top_at": "near k = (0.44, 0, 0.11)", "conduction_bottom_at": "Γ", "valence_spin_splitting_meV": 0, "valence_spin_splitting_coefficient_α_eV_Å": 0, "conduction_spin_splitting_meV": 0, "conduction_spin_splitting_coefficient_α_eV_Å": 0}, "ground_state": {"method": "r²SCAN+rVV10", "program": "dft", "energy_above_hull_meV_per_atom": 0, "magnetic_order": "none"}, "notes_on_the_results": {"notes": ["Without the coupling, neither edge is a threefold level that lies clear of the other bands, so no split-off energy is given."]}, "run_times": {"this_property": ["r²SCAN single point, 2 runs (7 atoms): 3 s (49 k-points) and 6 s (196 k-points) on 4 vCPUs (AMD EPYC).", "r²SCAN single point with band energies, 2 runs (7 atoms, 49 k-points): 3 s (bands at 9 k-points) and 7 s (bands at 36 k-points) on 4 vCPUs (AMD EPYC).", "r²SCAN+SOC single point with band energies (7 atoms, 49 k-points, with a search for the band edges over many further k-points): 8 s on 16 vCPUs (AMD EPYC).", "Together these used 3.4 vCPU-minutes."]}}